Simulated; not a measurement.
{"formula": "Th4Sb3N4", "space_group": "Amm2", "property": "optical response and colour of a metal", "method": {"name": "r²SCAN", "program": "dft", "known_error": "In our tests on 21 metals, its reflectance near 633 nm missed the measured one by 4 percentage points in the median, but by 19 to 28 in copper, TiN and AuAl₂, and in an earlier test by 38 in VN."}, "notes": ["The spectrum is that of independent particles, without local fields or spin–orbit coupling. The free electrons' damping isn't calculated, but taken as 0.1 eV. The transitions between bands are smeared by 0.1 eV, and their lifetimes, which would smooth peaks and dips, are left out.", "A reflectance is a flat surface's at normal incidence, and the colour is that of its mirror reflection in daylight. They and ε are means over polarisations. The film is free-standing and has that mean ε, and the sunlight is AM1.5G. The sphere is far smaller than the wavelength, and a value for a range is a mean over photon energy. The dip is the lowest clear local minimum from 390 to 750 nm, and its place is only rough.", "The lowest plasmon is taken as the first energy at which ε₁ rises through zero with an ε₂ under 2, or under 5 if that zero is sharp. The strongest peak of energy loss can lie far higher."], "structure": {"cell": {"a": 8.456, "b": 4.126, "c": 14.606}, "sites": [["Th", "2a", 0, 0, 0], ["Th", "2b", 0.5, 0, 0.013], ["Th", "4c", 0.2414, 0, 0.6574], ["Sb", "2a", 0, 0, 0.2942], ["Sb", "4c", 0.3173, 0, 0.3524], ["N", "2a", 0, 0, 0.5741], ["N", "2b", 0.5, 0, 0.5956], ["N", "4c", 0.2457, 0, 0.0798]], "relaxed_in": "r²SCAN", "starting_structure": "a calculated one from the Alexandria database"}, "values": {"unscreened_plasma_energy_of_free_electrons_eV": 2.94, "least_unscreened_plasma_energy_over_polarisations_eV": 0.45, "polarisation_of_plasmon_and_onset": "along b", "lowest_plasmon_eV": 1.28, "interband_onset_eV": null, "width_of_clear_window_above_plasmon_eV": 0.19, "reflectance_percent": {"450 nm": 36, "550 nm": 43, "633 nm": 34, "650 nm": 32}, "permittivity_at_633_nm": {"ε1": 15, "ε2": 9.7}, "dip_in_reflectance": {"wavelength_nm": 440, "reflectance_percent": 34}, "interband_ε2": {"0.5 eV": 36, "0.75 eV": 15, "1 eV": 3.7, "1.25 eV": 1.9, "1.5 eV": 2.4, "2 eV": 13, "3 eV": 7.7, "5 eV": 10}, "colour_CIELAB": {"L*": 70, "a*": -9, "b*": 5, "C*": 11}, "sunlight_absorbed_by_an_opaque_piece_percent": 60, "daylight_through_a_10_nm_film_percent": 44, "width_of_hyperbolic_range_eV": 0.94, "absorption_of_a_small_sphere_in_water_um2_per_um3": {"400 to 700 nm": 8.5, "700 to 1350 nm": 8.9}, "mean_interband_ε2_from_800_to_2500_nm": 9.7}, "ground_state": {"method": "r²SCAN", "program": "dft", "energy_above_hull_meV_per_atom": 0, "magnetic_order": "none"}, "notes_on_the_results": {"notes": ["The free electrons' plasma energy is 2.94 eV (3.5 along a, 3.7 along b and 0.4 along c). The plasmon is given for light polarised along b, where the crystal conducts best. With the transitions between bands, the lowest plasmon lies at 1.28 eV, where that polarisation's ε₁ rises through zero and ε₂, with the free electrons' part, is 1.4. By axis, the lowest plasmons are: 1.34 eV along a, 1.28 eV along b and none under 8 eV (a zero at 6.00 eV is too damped) along c.", "Up to 8 eV, the mean ε₂ of the transitions between bands has local peaks of 17 at 2.1 eV and 12 at 4.5 eV. For light polarised along b, the ε₂ of the transitions between bands is already over 1 at 0.3 eV, the lowest energy that is looked at, so no onset is given. But it falls under 1 higher up. Counting only energies below 5 eV, it stays there longest from 0.85 eV, and that stretch ends at 1.47 eV. It stays under 1 from the plasmon up to 1.47 eV, which is a clear window of 0.19 eV.", "At 633 nm, by axis, ε is 27 + 26i along a, 5.9 + 1.0i along b and 12 + 1.9i along c. Depending on the polarisation, it reflects 55% along a, 18% along b and 30% along c, a contrast of 37 points.", "Between 0.5 and 5 eV, a small sphere of it in water absorbs with its most prominent peak at 1.11 eV, where its cross-section for each volume is 24 μm² per μm³ and ε is −3.2 + 1.7i for the polarisation that absorbs most. By 5 eV that cross-section has risen further, to 45. The sphere's plasmon needs ε₁ near −3.5 and a small ε₂.", "From 0.3 eV, the lowest energy that is looked at, to 1.24 eV the crystal is hyperbolic: ε₁ is negative for one polarisation and positive for another, and in both larger in size than ε₂. The loss matters least at 0.67 eV, where ε is −57 + 74i along a, −24 + 5.8i along b and 9.5 + 0.40i along c. Its upper end is set by the negative ε₁, and just beyond it ε is −4.9 + 5.1i along a. The next widest such range is from 2.28 to 2.48 eV."]}, "run_times": {"this_property": ["r²SCAN single point with independent-particle optics (11 atoms, 270 k-points, 177 bands, k·p interpolation between the k-points): 5.9 min on 4 vCPUs (Intel Xeon)."]}}